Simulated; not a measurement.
{"formula": "MnPdRuO6", "space_group": "C2/c", "property": "orbital make-up of the electronic states", "method": {"name": "r²SCAN+U (U = 1.7 eV on Mn), with Löwdin's projections of the states", "program": "our DFT code", "known_error": "In our tests on eleven compounds of Cr to Ni, VASP's U, which acts on other orbitals than our DFT code's, gave the d states 1 to 9 points more of the valence edge, in one made the lowest empty state another band's, and moved the d states' centre up by up to 0.4 eV and the anion's p down by up to 0.6 in the five where those were compared, while another choice of orbitals often changes a share by 10 to 60% of itself."}, "notes": ["Our DFT code projects the states on free atoms' orbitals, made orthogonal by Löwdin's method, and our own script averages over energy, so counts and shares are approximate.", "A shell's centre is the mean energy of the middle 80% of its filled states, over all its element's atoms, and its marks are the means around their 10% and 90% points. Its count includes its share of the bonds, so a formally empty shell has one too.", "What a shell has below the lowest energy that is counted, as in the 2s bands of N, O and F, is left out, so its count can be short.", "Energies are from the valence-band top, and states are counted down to −12 eV. A shell may have gaps between its marks, so its centre is a mean and needn't be a level. Weight in a distant band can pull a mark far out, and the centre too.", "The U lowers the filled states of the shell that it acts on and raises the empty ones, so these figures depend on its size.", "The shares of the highest filled and the lowest empty state are means over any states that are degenerate with them. Those within 0.3 eV can differ, since a flatter band nearby can outweigh that state.", "The rest of the states lies in shells that aren't named, such as most elements' outer s, or in no orbital, as between the atoms. Most metals' empty p shells aren't projected on, so their neighbours' counts and shares take in part of that weight.", "The remaining notes are on the crystal's structure and ground state.", "r²SCAN+U can choose the wrong magnetic order, or give one to a crystal that really has none.", "With a U, an order of the d orbitals can distort a crystal far more than it really does."], "caution": "The crystal's structure or ground state is in some doubt; see the notes after the results.", "structure": {"cell": {"a": 5.107, "b": 8.531, "c": 8.714, "beta": 93.69}, "sites": [["Mn", "4a", 0, 0, 0], ["Pd", "4e", 0, 0.331, 0.25], ["Ru", "4e", 0, 0.6646, 0.25], ["O", "8f", 0.1416, 0.4971, 0.6292], ["O", "8f", 0.1565, 0.1705, 0.6262], ["O", "8f", 0.1676, 0.1659, 0.124]], "relaxed_in": "r²SCAN+U (U = 1.7 eV on Mn)", "starting_structure": "a calculated one from the Alexandria database"}, "values": {"filled_shells": {"Mn 3d": {"electrons_per_atom": 4.9, "centre_eV": -3.9, "lower_mark_eV": -6.3, "upper_mark_eV": -1.2}, "Pd 4d": {"electrons_per_atom": 7.8, "centre_eV": -4.38, "lower_mark_eV": -6.9, "upper_mark_eV": -1.2}, "Ru 4d": {"electrons_per_atom": 5.6, "centre_eV": -4.25, "lower_mark_eV": -7.0, "upper_mark_eV": -0.6}, "O 2p": {"electrons_per_atom": 4.8, "centre_eV": -3.71, "lower_mark_eV": -6.7, "upper_mark_eV": -0.8}}, "shares_within_0.3_eV_of_the_valence_band_top_percent": {"O 2p": 63, "Ru 4d": 19, "Pd 4d": 10, "Mn 3d": 6, "the rest": 3}, "shares_within_0.3_eV_of_the_conduction_band_bottom_percent": {"O 2p": 34, "Ru 4d": 24, "Mn 3d": 24, "Pd 4d": 11, "the rest": 7}, "shares_of_the_highest_filled_state_percent": {"O 2p": 66, "Mn 3d": 19, "Pd 4d": 11, "Ru 4d": 2, "the rest": 3}, "shares_of_the_lowest_empty_state_percent": {"Mn 3d": 38, "O 2p": 26, "Pd 4d": 17, "Ru 4d": 8, "the rest": 11}, "other_spins_edge_below_the_valence_band_top_eV": 0.08, "other_spins_edge_above_the_conduction_band_bottom_eV": 0.87, "top_and_bottom_have_opposite_spins": false}, "ground_state": {"method": "r²SCAN+U", "program": "our DFT code", "energy_above_hull_meV_per_atom": 98, "magnetic_order": "ferrimagnetic", "kind_of_order_is_decided_in_this_method": false}, "notes_on_the_results": {"notes": ["The remaining notes are on the crystal's structure and ground state.", "The crystal's relaxation began in space group P-31c with 18 atoms in the primitive cell, and didn't keep that symmetry.", "The magnetic order is undecided, since the states that were compared may fill their orbitals differently.", "The electrons with a U may settle in several states, and this is the lowest that a search found in this cell.", "The crystal has moments on Ru, which has no U, and in our tests on such compounds the gap in r²SCAN+U was typically a third of HSE06's.", "The ground state leaves out spin–orbit coupling, which is strong on Ru, and can change or remove the moments, and with them the order and any gap."]}, "run_times": {"this_property": ["Our DFT code, r²SCAN+U single point with density of states (36 atoms, 96 k-points, 539-point k-mesh for the density of states, spin-polarised): 9.1 min on 16 vCPUs (Intel Xeon)."]}}